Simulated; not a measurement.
{"formula": "Nb3C2", "space_group": "P-3m1", "property": "Bader charges", "method": {"name": "r²SCAN, with Bader's analysis of the density", "program": "our DFT code", "known_error": "In our tests on over 100 crystals, our DFT code's and VASP's mean charges of an element differed by 0.01 e in the median, and by about 0.3 e at most, in perchlorates, where our DFT code's match a calculation with all the electrons."}, "notes": ["Sites are numbered by element in the order of the structure's list, and are given only where an element's atoms differ by 0.05 e or more.", "A Bader charge is not an oxidation state: in a salt it's usually smaller, and in an alloy it also counts how the atoms share the space.", "Our own script averages the atoms' charges, and gives any maximum of the density on a bond between two like atoms of a non-metal or metalloid to those atoms.", "Electrons between the atoms, as in an electride, count as an atom's unless the density has a maximum there."], "caution": "The crystal's structure or ground state is in some doubt; see the notes after the results.", "values": {"mean_charges_e": {"Nb": 1.24, "C": -1.86}, "charges_of_unlike_sites_e": {"Nb1": 1.03, "Nb2": 1.82, "Nb3": 0.92, "Nb4": 0.89, "Nb5": 0.96, "Nb6": 1.81, "C1": -1.86, "C2": -1.82, "C3": -1.86, "C4": -1.9}, "mean_basin_volumes_Å3": {"Nb": 14.0, "C": 11.4}}, "structure": {"cell": {"a": 3.147, "c": 30.295}, "sites": [["Nb", "2c", 0, 0, 0.1228], ["Nb", "2c", 0, 0, 0.2883], ["Nb", "2d", "1/3", "2/3", 0.042], ["Nb", "2d", "1/3", "2/3", 0.2059], ["Nb", "2d", "1/3", "2/3", 0.4584], ["Nb", "2d", "1/3", "2/3", 0.6239], ["C", "2c", 0, 0, 0.4193], ["C", "2d", "1/3", "2/3", 0.3322], ["C", "2d", "1/3", "2/3", 0.7549], ["C", "2d", "1/3", "2/3", 0.9169]], "relaxed_in": "r²SCAN", "starting_structure": "a guess, made by putting other elements into another crystal's structure, and relaxing or resizing it with learned potentials"}, "ground_state": {"method": "r²SCAN", "program": "our DFT code", "energy_above_hull_meV_per_atom": 37, "magnetic_order": "none"}, "notes_on_the_results": {"notes": ["The remaining notes are on the crystal's structure and ground state.", "Another structure of this formula, one from Alexandria in space group Fddd, lies 16 meV per atom below the crystal."]}, "run_times": {"this_property": ["Our DFT code, r²SCAN single point with Bader charges (20 atoms, 441 k-points): 29 s on 16 vCPUs (Intel Xeon)."]}}